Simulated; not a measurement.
{"formula": "CaLaSi2", "space_group": "Pmc2_1", "property": "electric field gradients and quadrupole couplings", "method": {"name": "r²SCAN", "program": "dft", "known_error": "In our tests on 74 crystals, none a known magnet or with a U, 83 quadrupole couplings lay typically 10% from the measured ones, but small ones can be far off, and in four salts with nearly degenerate d orbitals Fe's Mössbauer splittings were mostly 1.6 to 3 times too large."}, "notes": ["The gradients are for atoms at rest. Vzz is the tensor's principal value of largest size. A coupling is the size of eQVzz/h, for the isotope's tabulated quadrupole moment Q (Stone, IAEA, INDC(NDS)-0833, 2021). A site's number counts its element's sites in the structure's order.", "The gradients are those of the magnetic state, whose order, uneven filling of the orbitals or slight distortion can give a site a gradient or an asymmetry that the structure's symmetry forbids. Where it makes a site's atoms differ, the largest is given. An NQR line leaves out the hyperfine field of that order, which would split it."], "caution": "Some of these results are doubtful; see the notes after them.", "structure": {"cell": {"a": 3.952, "b": 5.924, "c": 8.455}, "sites": [["Ca", "2a", 0, 0.1364, 0], ["La", "2b", 0.5, 0.3547, 0.3613], ["Si", "2a", 0, 0.3716, 0.6474], ["Si", "2b", 0.5, 0.1383, 0.7128]], "relaxed_in": "r²SCAN", "starting_structure": "a calculated one from the Alexandria database"}, "values": {"sites": {"Ca": {"Vzz_1e21_V_per_m2": 0.69, "asymmetry": 0.25, "isotope": "43Ca", "quadrupole_coupling_size_MHz": 0.684, "highest_NQR_line_MHz": 0.146}, "La": {"Vzz_1e21_V_per_m2": 7.27, "asymmetry": 0.27, "Vzz_axis": "at 60° to its shortest bond (to Si)", "isotope": "139La", "quadrupole_coupling_size_MHz": 36.2, "highest_NQR_line_MHz": 7.71}, "Si1": {"Vzz_1e21_V_per_m2": -3.21, "asymmetry": 0.35}, "Si2": {"Vzz_1e21_V_per_m2": 3.21, "asymmetry": 0.95}}}, "ground_state": {"method": "r²SCAN", "program": "dft", "energy_above_hull_meV_per_atom": 37, "magnetic_order": "ferromagnetic", "kind_of_order_is_decided_in_this_method": false}, "notes_on_the_results": {"notes": ["At Ca, Si1 and Si2, a coarser mesh of k-points may change the gradient by up to a quarter, or by 0.04 × 10²¹ V/m² where it is small.", "Where the asymmetry is near 1, Vzz's sign and axis say little.", "The remaining notes are on the crystal's structure and ground state.", "The magnetic order is undecided, since a rougher run with opposed spins, which are slight within the atomic spheres, ended near or below parallel spins and wasn't followed up. DFT often gives a metal weak moments that the real one lacks, so this one's may not be real."]}, "run_times": {"this_property": ["r²SCAN single point with electric field gradients, 2 runs (8 atoms, spin-polarised): 66 s (960 k-points) and 1.9 min (1,960 k-points) on 16 vCPUs (AMD EPYC)."]}}